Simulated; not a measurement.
{"formula": "Mg4Pd5Ag", "space_group": "P4/mmm", "property": "relaxed structure and formation energy", "method": {"name": "r²SCAN", "program": "dft", "known_error": "On alloys and other crystals with few anions or none in our tests, it missed measured formation enthalpies by 0.05 eV per atom and volumes by 1.5% on average. Its competing phases and elements may have used any of our builds. Put on one zero, their energies agreed within 0.13 meV per atom in nine of ten, but about one magnetic run in fifty ended in another state."}, "notes": ["A learned potential took the relaxation's first steps, and DFT finished it. No distortion of lower symmetry was looked for, except any that an order of spins or orbitals brings, so the crystal may be unstable against one.", "The hull is built from a list of measured and predicted phases of these elements, in the same method. Most of those were relaxed by a learned potential and then loosely by DFT, which in a few left the potential's cell as it was.", "In our tests the cohesive energies of 22 transition metals missed by 0.4 eV per atom on average, and a compound carries its elements' errors in proportion.", "The states at the Fermi level are averaged over about 0.1 eV.", "A label such as Mg1 counts that element's sites, in the structure's order.", "The formation energy is relative to hcp Mg, fcc Pd (ferromagnetic in r²SCAN, unlike the real metal; the moments lower that metal by about 10 meV per Pd atom) and fcc Ag.", "Our list of phases has no other structure of this formula, so none was compared."], "caution": "Some of these results are doubtful; see the notes after them.", "values": {"formation_energy_eV_per_atom": -0.606, "energy_above_hull_meV_per_atom": 13, "cohesive_energy_eV_per_atom": 3.63, "band_gap_eV": 0.0, "states_at_fermi_level_per_eV_per_atom": 0.29, "unenhanced_sommerfeld_coefficient_mJ_per_K2_per_mol_of_atoms": 0.69, "density_g_per_cm3": 7.78, "volume_Å3_per_atom": 15.74, "magnetic_order": "none", "dimensions_of_bonding": 3, "is_polar": false, "nearest_neighbours_Å": {"Mg–Pd": 2.68, "Pd–Ag": 2.79}, "neighbours": {"Mg1": "8 Pd at 2.73 Å and 6 Mg (1 at 3.08, 1 at 3.10 and 4 at 3.20 Å)", "Mg2": "8 Pd (4 at 2.68 and 4 at 2.75 Å), 1 Ag at 3.07 Å and 1 Mg at 3.10 Å", "Pd1": "8 Mg at 2.73 Å and 6 Pd (2 at 3.06 and 4 at 3.20 Å)", "Pd2": "8 Mg (4 at 2.73 and 4 at 2.75 Å) and 6 Pd (1 at 3.01, 1 at 3.06 and 4 at 3.20 Å)", "Pd3": "4 Mg at 2.68 Å, 4 Ag at 2.79 Å and 6 Pd (1 at 3.01, 4 at 3.20 and 1 at 3.26 Å)", "Ag": "8 Pd at 2.79 Å, 2 Mg at 3.07 Å and 4 Ag at 3.20 Å"}, "lowest_mixture_of_other_formulas": [{"formula": "Mg5Pd6Ag", "space_group": "Cmmm", "share_of_atoms": 0.8, "formation_energy_eV_per_atom": -0.637, "structure_is_from": "Alexandria"}, {"formula": "Mg2Pd3", "space_group": "C2/m", "share_of_atoms": 0.167, "formation_energy_eV_per_atom": -0.652, "structure_is_by_analogy": true}, {"formula": "Ag", "share_of_atoms": 0.033}], "energy_above_that_mixture_meV_per_atom": 13}, "structure": {"cell": {"a": 3.196, "c": 15.408}, "sites": [["Mg", "2g", 0, 0, 0.0998], ["Mg", "2g", 0, 0, 0.3009], ["Pd", "1c", 0.5, 0.5, 0], ["Pd", "2h", 0.5, 0.5, 0.1987], ["Pd", "2h", 0.5, 0.5, 0.3941], ["Ag", "1b", 0, 0, 0.5]], "relaxed_in": "r²SCAN", "before_relaxation": {"source": "a calculated one from the Alexandria database", "space_group": "P4/mmm", "cell": {"a": 3.251, "c": 15.333}, "sites": [["Mg", "2g", 0, 0, 0.0998], ["Mg", "2g", 0, 0, 0.3009], ["Pd", "1c", 0.5, 0.5, 0], ["Pd", "2h", 0.5, 0.5, 0.1985], ["Pd", "2h", 0.5, 0.5, 0.3941], ["Ag", "1b", 0, 0, 0.5]]}}, "notes_on_the_results": {"notes": ["In a separate calculation of its elastic constants at 0 K, a strain lowered the structure's energy, so it came out mechanically unstable. These values are for it undistorted.", "The relaxed crystal is itself among the listed phases, one from Alexandria.", "No lower state came from starting with parallel spins."]}, "run_times": {"relaxation_and_ground_state": ["The learned potential PET-MAD, first guess at the structure, which DFT may not use (10 atoms): 14 s on 4 vCPUs (AMD EPYC).", "r²SCAN single point, 5 runs (10 atoms): from 10 s (256 k-points, light settings) to 20 s (576 k-points) on 4 vCPUs (AMD EPYC), summing to 80 s.", "r²SCAN relaxation, 2 runs (10 atoms): 13 s (576 k-points, 6 steps) and 16 s (288 k-points, 7 steps) on 16 vCPUs (AMD EPYC).", "r²SCAN single point with band energies (10 atoms, 288 k-points, bands at 162 k-points): 10 s on 16 vCPUs (AMD EPYC).", "Together these used 17 vCPU-minutes."]}}